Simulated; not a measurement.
{"formula": "Ni2MnSb", "space_group": "Fm-3m", "property": "surface energy and work function", "of": {"face": "(1 1 0)", "termination": "Ni2MnSb, with Ni2MnSb at 2.13 Å beneath it as cut"}, "method": {"name": "r²SCAN on a slab", "program": "dft", "known_error": "In our r²SCAN tests on four faces of Fe and Ni, work functions were 0.25 to 1.0 eV too low, and Fe's mean surface energy matched measurement; other magnets' are untested."}, "notes": ["The slab was started in the crystal's magnetic order, and no other was tried at the face.", "The surface stress is rough: in our test on one face of a metal, it went from 0.8 to 1.9 N/m with the mesh and the thickness.", "The moments are sizes, for each element's outermost atoms, however deep those lie. Each is within a sphere whose radius is about 0.4 of its atom's shortest bond, so a change in that bond at the face changes the value by that alone.", "The cut breaks 15.6 Mn–Sb (3.01 Å), 15.6 Ni–Mn (2.61 Å), 15.6 Ni–Ni (3.01 Å) and 15.6 Ni–Sb (2.61 Å) bonds per nm², for the two new faces together.", "The slab is bare and stoichiometric. A learned potential (PET-OMat) chose its cut and starting positions, from which r²SCAN relaxed it. A reconstruction may have been missed, and no other thickness was tried.", "The values leave out spin–orbit coupling.", "The remaining notes are on the crystal's structure and ground state.", "r²SCAN can give a metal moments that are too large, or that the real one lacks, and can choose the wrong order."], "structure": {"cell": {"a": 6.029}, "sites": [["Ni", "8c", 0.25, 0.25, 0.25], ["Mn", "4a", 0, 0, 0], ["Sb", "4b", 0.5, 0.5, 0.5]], "relaxed_in": "r²SCAN", "starting_structure": "a measured one from the Crystallography Open Database", "slab": {"atoms": 20, "thickness_A": 10.7, "surface_cell": {"a": 4.26, "b": 6.03, "gamma": 90.0}}}, "values": {"surface_energy_J_per_m2": 1.03, "work_function_eV": 4.39, "tensile_surface_stress_averaged_over_directions_N_per_m": 2.8, "outer_atoms_move_out_from_slab_middle_A": {"Mn": 0.04, "Sb": 0.22, "Ni": -0.21}, "moment_within_spheres_of_topmost_atoms_μB": {"Mn": 4.12}, "their_moment_within_spheres_in_the_crystal_μB": {"Mn": 3.86}}, "ground_state": {"method": "r²SCAN", "program": "dft", "energy_above_hull_meV_per_atom": 109, "magnetic_order": "ferromagnetic"}, "run_times": {"this_property": ["The learned potential PET-OMat, first guess at the structure, which DFT may not use (4 atoms): 7 s on 4 vCPUs (Intel Xeon).", "The learned potential PET-OMat, screening and relaxations of candidate slabs, 3 runs (at most 96 atoms): from 24 s (1 face) to 72 s (8 faces) on 16 vCPUs, summing to 2.3 min.", "r²SCAN relaxation in a fixed cell (20 atoms, 54 k-points, spin-polarised, cell with vacuum, 4 steps): 3.8 min on 4 vCPUs (Intel Xeon Platinum 8259CL).", "r²SCAN single point, 3 runs (spin-polarised): from 84 s (4 atoms, 3,627 k-points) to 2.7 min (20 atoms, 117 k-points, cell with vacuum) on 4 vCPUs, summing to 6.5 min.", "r²SCAN relaxation in a fixed cell, 5 runs (spin-polarised, cell with vacuum): from 26 s (12 atoms, 81 k-points, 5 steps) to 2.1 min (32 atoms, 45 k-points, 4 steps) on 16 vCPUs (AMD EPYC), summing to 5.4 min.", "r²SCAN single point, 6 runs (spin-polarised): from 18 s (12 atoms, 169 k-points, cell with vacuum) to 98 s (32 atoms, 91 k-points, cell with vacuum) on 16 vCPUs (AMD EPYC), summing to 6.2 min.", "r²SCAN single point, 2 runs (4 atoms, spin-polarised): 30 s (3,211 k-points) and 38 s (3,718 k-points) on 4 vCPUs (AMD EPYC).", "Together these used 4.5 vCPU-hours.", "These runs were for 6 cuts of its faces together."]}}